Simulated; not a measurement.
{"material": "amorphous SiO₂/largely crystalline HfO₂ with an oxide layer of 50% Mg and 50% Ti", "family": "dipole layers between amorphous silica and largely crystalline hafnia", "design": {"dopant": "Mg", "codopant": "Ti", "share": 50}, "added_cations_1e14_per_cm2": {"Mg": 3.63, "Ti": 3.63}, "method": "Learned potentials made this structure. NEP89 quenched the two films, and PET-MAD relaxed them, and then, with every mass set to 25 u, melted the middle of the stack at 5000 K, held it at 3200 K for 4.5 ps, cooled it to 1400 K in 9 ps and then to 100 K, and relaxed it. r²SCAN at 500 eV (PAW, Γ point, dipole correction) then relaxed it for up to 12 steps, towards 0.12 eV/Å. Atoms tagged 0 stayed where the potentials put them, and those tagged 2 moved as one body. The undoped stacks' and crystalline oxides' values were calculated beforehand in the DFT code, with the same PAW files. A threshold shift is the vacuum step of a blank, which is the same stack with a layer of HfO₂, less this stack's.", "check_against_measurements": "This method missed its check: for six elements, differences between mean shifts were 0.32 V off, where 0.25 was allowed and predicting no change gives 0.44. That supports a large change's direction, and not its size. The other quantities are unchecked. Measured with Ti alone, in other stacks: about +0.25 V for 1 nm of its oxide (Maeng et al., Applied Physics Letters 96, 082905, 2010).", "limits": "There is no silicon channel, gate metal or fixed charge, and the layer was put at the interface by hand. The potentials have no explicit long-range electrostatics. PET-MAD's energies favour large dipoles more than r²SCAN's do, so it probably exaggerates differences between layers. The slab's free faces can set its gap. The melt's height is fixed by an assumed volume for each oxide, which the added thickness mostly repeats.", "note": "This is one small glass. Its step scatters from glass to glass by 0.6 to 1.2 V, depending on the layer, so only the mean of many is a prediction. A state's shares are as the DFT code divides it among the atoms, and another division would give other shares.", "zero_of_the_shifts": "The blank only adds HfO₂ to HfO₂, which should shift nothing, yet its vacuum step lies 0.26 ± 0.05 V from that of the stack with no layer, for an unknown cause. So the zero of these shifts is unsure by about that much, and those from the blank were mostly more negative than the measured ones. This layer's mean shift is negative from the blank and positive from the stack with no layer, so the calculation doesn't show which way it moves a threshold.", "threshold_shift_of_all_cells_V": {"mean": -0.203, "standard_error": 0.084, "cells": 128, "mean_from_the_stack_with_no_layer": 0.062}, "r2SCAN": {"vacuum_step_hafnia_less_silica_eV": -1.356, "slab_gap_eV": 3.317, "highest_filled_state_shares": {"O": 0.95, "Si": 0.0, "Hf": 0.04, "Mg": 0.0, "Ti": 0.0}, "lowest_empty_state_shares": {"O": 0.2, "Si": 0.01, "Hf": 0.0, "Mg": 0.0, "Ti": 0.79}, "threshold_shift_V": -0.499, "largest_force_left_eV_per_angstrom": 0.105, "dopants": {"Mg": {"effective_coordination_number": 4.35, "oxygen_bond_angstrom": 2.045, "share_of_its_oxygens_on_Si": 0.56, "share_of_its_oxygens_on_Hf": 0.5}, "Ti": {"effective_coordination_number": 4.34, "oxygen_bond_angstrom": 1.873, "share_of_its_oxygens_on_Si": 0.56, "share_of_its_oxygens_on_Hf": 0.44}}, "Si_O_Si_bridges": 37, "oxygens_on_one_Si": 23, "O_O_bonds": 0}, "structure_from_the_learned_potentials": {"cell_angstrom": [10.5, 10.5, 29.0], "elements": "O O O O O O O O O O Si O O Si O Si O Si Si Si O O Si O Si Si O O O O O O O O O Si Si Si Si O O O O Si Si Si Si O O O O O O Si O Si Si Si O Si Si O O O Si O O O O O O O Hf O O Hf O O O Hf Hf O Hf O Hf Hf Hf Hf O Hf O O Hf O O O Hf Hf Hf O O O O O O O O O O O O Hf Hf O Hf Hf O O O Hf O O Hf O O O O O Hf O O O O O O Hf O O Hf O O O O Hf O Mg Mg Ti O Mg O Ti O O O O O O O O Mg O Ti Ti", "tags": "00000010100110011001011100111000000101111111001101010010101110101011111111121122221111221121212211222221111222121122121111112121212212212211222211111111111111111111", "positions_angstrom": [[5.554, 1.892, 6.449], [6.562, 4.452, 5.941], [10.26, 9.547, 7.887], [0.335, 1.472, 9.006], [4.855, 10.169, 7.814], [3.696, 0.195, 5.473], [9.786, 5.551, 13.462], [0.95, 10.071, 5.56], [3.178, 9.233, 10.197], [6.982, 8.707, 7.915], [5.445, 3.518, 6.744], [5.095, 5.156, 12.691], [7.374, 1.054, 11.542], [2.313, 3.588, 6.377], [0.058, 5.784, 8.152], [3.39, 7.723, 9.822], [1.613, 5.168, 12.355], [0.138, 5.9, 6.538], [1.889, 1.726, 8.609], [6.172, 0.908, 16.241], [4.656, 7.613, 8.719], [2.078, 6.842, 9.469], [6.476, 5.624, 16.483], [7.844, 3.664, 9.944], [2.177, 0.62, 5.933], [10.296, 10.442, 9.215], [2.75, 2.924, 12.058], [1.865, 0.551, 12.259], [9.9, 3.595, 11.776], [8.821, 9.131, 5.856], [3.919, 3.954, 6.286], [5.776, 3.847, 8.334], [0.394, 7.495, 6.188], [2.238, 0.575, 7.542], [6.264, 9.827, 5.673], [7.578, 10.197, 10.6], [7.304, 8.705, 6.301], [3.005, 1.417, 11.529], [0.814, 5.799, 9.567], [4.838, 4.347, 19.576], [8.644, 0.133, 9.48], [6.232, 5.662, 10.273], [7.089, 6.8, 12.96], [2.424, 4.26, 11.256], [7.601, 5.665, 6.384], [6.919, 4.729, 9.138], [8.976, 8.828, 15.357], [5.06, 2.071, 16.155], [7.612, 5.646, 8.006], [4.234, 7.202, 11.196], [9.173, 5.46, 5.937], [5.921, 9.266, 12.913], [2.057, 3.175, 7.925], [10.387, 9.056, 6.344], [0.26, 9.864, 10.654], [5.102, 0.3, 6.33], [7.281, 8.403, 12.81], [5.566, 8.991, 8.68], [1.378, 4.324, 10.002], [0.473, 10.25, 12.246], [4.912, 5.71, 11.2], [7.103, 7.134, 5.847], [7.759, 5.496, 15.428], [1.957, 2.213, 5.511], [10.47, 5.114, 12.101], [1.336, 4.87, 6.027], [6.053, 9.692, 10.089], [8.256, 8.959, 13.943], [4.412, 0.835, 12.031], [10.256, 6.096, 10.785], [2.828, 1.569, 9.91], [8.039, 8.878, 11.43], [3.18, 5.672, 19.303], [9.823, 0.787, 12.922], [5.282, 6.861, 16.491], [1.385, 7.29, 21.994], [3.413, 4.502, 17.399], [8.324, 6.966, 19.968], [8.385, 5.925, 23.47], [10.135, 4.625, 23.099], [4.888, 2.041, 21.997], [4.888, 5.922, 23.466], [10.111, 5.641, 19.301], [9.951, 4.62, 17.42], [2.876, 0.657, 19.384], [9.878, 5.166, 15.458], [6.633, 9.874, 23.096], [6.638, 4.629, 23.097], [7.352, 3.643, 12.826], [6.898, 0.542, 19.402], [6.634, 8.402, 21.704], [1.385, 4.639, 19.32], [1.384, 2.04, 21.999], [10.172, 7.399, 18.147], [1.384, 8.73, 23.52], [8.383, 0.672, 23.474], [3.523, 5.907, 15.806], [8.318, 8.237, 18.391], [10.133, 9.876, 23.097], [3.136, 3.151, 21.713], [10.136, 3.152, 21.711], [8.382, 8.731, 23.516], [4.889, 3.482, 23.524], [4.949, 1.473, 19.554], [3.417, 9.39, 18.591], [4.92, 6.978, 19.634], [8.405, 4.473, 19.492], [4.882, 0.672, 23.469], [10.135, 8.401, 21.707], [3.135, 8.403, 21.707], [9.707, 10.324, 15.531], [8.385, 7.29, 21.992], [1.53, 8.356, 18.148], [5.415, 4.968, 15.194], [4.884, 7.29, 21.993], [3.136, 4.625, 23.099], [8.795, 10.004, 19.201], [1.386, 5.921, 23.468], [2.875, 1.993, 17.948], [6.645, 5.436, 19.466], [6.442, 9.122, 18.965], [3.075, 7.001, 17.622], [1.326, 7.777, 14.634], [3.243, 7.316, 14.493], [8.386, 3.482, 23.524], [1.295, 1.875, 19.963], [10.132, 5.873, 21.512], [1.379, 5.743, 15.454], [8.385, 2.039, 21.999], [10.115, 1.91, 18.005], [1.385, 3.479, 23.527], [3.128, 0.624, 21.513], [7.19, 6.524, 17.798], [3.135, 5.874, 21.513], [10.131, 0.623, 21.514], [4.97, 8.405, 17.816], [4.885, 8.73, 23.52], [6.632, 0.624, 21.513], [4.655, 3.006, 17.884], [1.04, 10.083, 19.064], [1.382, 0.671, 23.471], [6.637, 5.874, 21.51], [6.638, 3.152, 21.71], [3.134, 9.877, 23.098], [5.457, 9.99, 16.596], [6.063, 0.753, 13.082], [1.208, 3.089, 18.158], [8.272, 2.865, 11.5], [9.548, 2.94, 15.124], [4.494, 9.373, 11.617], [3.777, 4.777, 10.547], [10.132, 0.861, 19.427], [7.093, 1.427, 17.554], [7.118, 1.011, 14.844], [1.586, 7.111, 19.856], [1.547, 8.826, 16.236], [8.365, 1.842, 19.914], [0.675, 8.925, 13.137], [7.923, 8.766, 16.545], [9.863, 7.452, 15.366], [8.501, 3.1, 18.01], [6.415, 4.281, 17.518], [6.623, 5.177, 13.676], [9.119, 1.271, 14.603]]}, "structure_after_r2SCAN": {"cell_angstrom": [10.5, 10.5, 29.0], "elements": "O O O O O O O O O O Si O O Si O Si O Si Si Si O O Si O Si Si O O O O O O O O O Si Si Si Si O O O O Si Si Si Si O O O O O O Si O Si Si Si O Si Si O O O Si O O O O O O O Hf O O Hf O O O Hf Hf O Hf O Hf Hf Hf Hf O Hf O O Hf O O O Hf Hf Hf O O O O O O O O O O O O Hf Hf O Hf Hf O O O Hf O O Hf O O O O O Hf O O O O O O Hf O O Hf O O O O Hf O Mg Mg Ti O Mg O Ti O O O O O O O O Mg O Ti Ti", "tags": "00000010100110011001011100111000000101111111001101010010101110101011111111121122221111221121212211222221111222121122121111112121212212212211222211111111111111111111", "positions_angstrom": [[5.554, 1.892, 6.449], [6.562, 4.452, 5.941], [10.26, 9.547, 7.887], [0.335, 1.472, 9.006], [4.855, 10.169, 7.814], [3.696, 0.195, 5.473], [9.857, 5.53, 13.422], [0.95, 10.071, 5.56], [3.25, 9.248, 10.244], [6.982, 8.707, 7.915], [5.445, 3.518, 6.744], [5.219, 5.213, 12.741], [7.453, 1.058, 11.529], [2.313, 3.588, 6.377], [0.058, 5.784, 8.152], [3.428, 7.738, 9.852], [1.672, 5.168, 12.334], [0.138, 5.9, 6.538], [1.889, 1.726, 8.609], [6.528, 0.954, 16.203], [4.656, 7.613, 8.719], [2.108, 6.871, 9.487], [6.789, 5.667, 16.44], [7.878, 3.663, 9.908], [2.177, 0.62, 5.933], [10.296, 10.442, 9.215], [2.836, 2.934, 12.049], [2.003, 0.532, 12.22], [9.985, 3.575, 11.716], [8.821, 9.131, 5.856], [3.919, 3.954, 6.286], [5.776, 3.847, 8.334], [0.394, 7.495, 6.188], [2.238, 0.575, 7.542], [6.264, 9.827, 5.673], [7.612, 10.203, 10.582], [7.304, 8.705, 6.301], [3.111, 1.437, 11.494], [0.856, 5.815, 9.549], [5.193, 4.4, 19.537], [8.663, 0.151, 9.46], [6.286, 5.667, 10.291], [7.241, 6.831, 12.933], [2.492, 4.267, 11.242], [7.601, 5.665, 6.384], [6.919, 4.729, 9.138], [9.25, 8.851, 15.268], [5.428, 2.127, 16.119], [7.612, 5.646, 8.006], [4.3, 7.221, 11.219], [9.173, 5.46, 5.937], [6.06, 9.302, 12.93], [2.057, 3.175, 7.925], [10.387, 9.056, 6.344], [0.324, 9.843, 10.617], [5.102, 0.3, 6.33], [7.419, 8.437, 12.802], [5.566, 8.991, 8.68], [1.458, 4.352, 9.981], [0.623, 10.22, 12.189], [4.987, 5.735, 11.245], [7.103, 7.134, 5.847], [8.025, 5.521, 15.357], [1.957, 2.213, 5.511], [10.533, 5.1, 12.06], [1.336, 4.87, 6.027], [6.09, 9.695, 10.083], [8.451, 8.962, 13.896], [4.529, 0.871, 12.0], [10.3, 6.094, 10.768], [2.868, 1.59, 9.885], [8.116, 8.891, 11.389], [3.536, 5.724, 19.241], [9.984, 0.768, 12.837], [5.607, 6.895, 16.414], [1.784, 7.346, 21.925], [3.734, 4.531, 17.366], [8.708, 7.016, 19.896], [8.784, 5.98, 23.401], [10.534, 4.681, 23.03], [5.286, 2.097, 21.928], [5.286, 5.978, 23.398], [10.463, 5.697, 19.232], [10.248, 4.664, 17.371], [3.264, 0.682, 19.315], [10.153, 5.135, 15.389], [7.032, 9.93, 23.027], [7.037, 4.684, 23.028], [7.47, 3.638, 12.782], [7.29, 0.58, 19.34], [7.032, 8.457, 21.636], [1.734, 4.694, 19.257], [1.783, 2.095, 21.93], [10.548, 7.45, 18.083], [1.783, 8.786, 23.45], [8.782, 0.728, 23.405], [3.821, 5.926, 15.744], [8.697, 8.292, 18.331], [10.532, 9.932, 23.028], [3.535, 3.207, 21.644], [10.534, 3.207, 21.642], [8.781, 8.787, 23.448], [5.287, 3.537, 23.455], [5.341, 1.539, 19.486], [3.796, 9.416, 18.524], [5.294, 7.032, 19.565], [8.762, 4.525, 19.466], [5.28, 0.728, 23.4], [10.534, 8.457, 21.638], [3.534, 8.458, 21.638], [10.006, 10.339, 15.413], [8.783, 7.345, 21.923], [1.907, 8.403, 18.064], [5.686, 4.951, 15.189], [5.283, 7.346, 21.924], [3.535, 4.681, 23.03], [9.184, 10.055, 19.132], [1.785, 5.976, 23.399], [3.254, 2.008, 17.882], [7.003, 5.491, 19.406], [6.82, 9.175, 18.918], [3.424, 7.032, 17.545], [1.595, 7.776, 14.572], [3.515, 7.306, 14.416], [8.785, 3.538, 23.455], [1.69, 1.919, 19.895], [10.531, 5.928, 21.443], [1.645, 5.743, 15.385], [8.784, 2.095, 21.93], [10.512, 1.957, 17.936], [1.783, 3.535, 23.458], [3.526, 0.679, 21.444], [7.523, 6.59, 17.738], [3.534, 5.93, 21.444], [10.53, 0.679, 21.445], [5.356, 8.436, 17.762], [5.284, 8.786, 23.451], [7.031, 0.68, 21.444], [5.008, 3.052, 17.849], [1.43, 10.146, 18.95], [1.781, 0.727, 23.402], [7.036, 5.929, 21.44], [7.037, 3.208, 21.641], [3.532, 9.933, 23.028], [5.811, 10.041, 16.557], [6.18, 0.795, 13.083], [1.607, 3.132, 18.088], [8.351, 2.856, 11.441], [9.849, 2.964, 15.048], [4.59, 9.384, 11.651], [3.86, 4.801, 10.59], [10.532, 0.91, 19.363], [7.477, 1.461, 17.492], [7.416, 1.038, 14.781], [1.981, 7.175, 19.787], [1.87, 8.844, 16.151], [8.76, 1.896, 19.837], [0.875, 8.895, 13.07], [8.25, 8.833, 16.504], [10.14, 7.48, 15.288], [8.888, 3.131, 18.001], [6.75, 4.34, 17.488], [6.821, 5.202, 13.642], [9.384, 1.293, 14.525]]}, "run_times": ["melt and quench of 2 cells with the learned potential PET-MAD, 64 runs (164 atoms): 3,174 to 5,339 s each on 4 vCPUs (AMD EPYC, Intel Xeon).", "r²SCAN relaxation, 128 runs (164 atoms): 105 to 850 s each on 16 vCPUs (AMD EPYC, Intel Xeon).", "HSE06 single point, 4 runs (164 atoms): 424 to 1,184 s each on 16 vCPUs (AMD EPYC, Intel Xeon)."]}